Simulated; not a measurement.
{"step": "CH3CHCH* → CH3CHC* + H*", "face": "CoAl(110)", "about": "Part of a network of reactions for the thermal atomic layer deposition of CoAl on itself. The slab was cut from the crystal at rev-vdW-DF2's lattice (a = 2.839 Å), and is 6.2 Å thick, with its lowest 50% of atoms held and Al and Co outermost. It's the face that NiAl and RhAl have lowest in rev-vdW-DF2, and its surface energy is 5% above that of CoAl's own lowest, (210), at the middle of the film's range of chemical potentials. In rev-vdW-DF2's tests of this slab with Cl, CO and an adatom, a finer k-mesh than the energies' moved an energy of adsorption by up to 0.02 eV (0.8%), a wider cell (where the site was the same) by 0.006 eV (0.3%), and more held layers by 0.04 eV (1.9%), where the percentages are of those energies' mean size. The clean slab has no moment in rev-vdW-DF2, but r²SCAN+rVV10 has a magnetic state that is 41 meV an atom lower, which isn't used.", "method": "Plane-wave PAW DFT in our DFT code. rev-vdW-DF2 made the structures and vibrations, from starts that learned potentials proposed, and r²SCAN+rVV10, optB88-vdW and RPBE are single points on those structures. optB88-vdW is close kin to rev-vdW-DF2, so their agreement shows little, and RPBE has no dispersion, so it binds large fragments too weakly. A star marks what is adsorbed. Each fragment is alone in its cell on a clean face, where a film that grows is crowded and rough. Energies are electronic, with no zero-point energy unless they say so. The slab is Al32Co32, with its lowest 32 atoms held, in a cell of 0.91 nm² by 22.5 Å, with a dipole correction. Its k-mesh is 2×2 shifted for structures and 3×3 shifted for energies, which are extrapolated from a Gaussian smearing of 0.2 eV. Each energy had a search for lower electronic states. rev-vdW-DF2's also tested for a magnet, and the other methods have spin only where it found one. Wavenumbers are with the slab held still, so by the reduced mass the stretch of a bond to one of its atoms is too low, by up to about half where that atom is much the lighter. Reactants and products are each at their lowest found, and apart, from runs that aren't among those timed here. Atoms count as bonded within 1.22 times the sum of their covalent radii plus 0.1 Å, and hollows of different stacking aren't told apart.", "search": "The learned potential PET-MAD began 18 scans and 40 guesses with the bonds half made, and refined the lowest, which it also tried at 24 other places. Another learned potential climbed from 32 copies of the lowest tops. DFT tried 4 of the lowest paths, and a lower one may exist. Moves between sites and conformers are taken to be faster than the step. One calculator jumped between all these structures, which is the likely cause of any warning on its trajectory's energy.", "known_errors": ["Against 15 barriers of small molecules on Ru, Rh, Ir and NiAl, derived from measurements (three are those of functionals that match molecular beams, one of them RPBE), the mean absolute error was 0.41 eV (46% of the mean size) in rev-vdW-DF2, 0.50 (55%) in r²SCAN+rVV10, 0.35 (39%) in optB88-vdW and 0.16 (18%) in RPBE. On average rev-vdW-DF2 put the 7 from the gas 0.56 eV (77%) too low, the 5 splittings on the surface 0.29 eV (31%) too low and the 3 recombinations 0.28 eV (22%) too high. In rev-vdW-DF2, 29 differences between them of over 0.2 eV (0.87 on average) were 58% off, and 86% had the right sign. So rev-vdW-DF2 missed our pass mark (0.2 eV and 25%, with differences under 50% off and 85% right in sign). RPBE met it. Trends between faces are barely tested. No measured case had a halogen, a precursor or a large ligand, or was on Mo or a silicide.", "A random 162 steps were searched again on PET-MAD alone, about three times as hard and from another seed. In rev-vdW-DF2 its top was over 0.1 eV lower (about 14% of a typical barrier) in 24, and that much higher in 11. Only 10 of the lower ones were converged saddles that lead to the products, and those were at most 0.5 eV lower.", "As a test of the program alone, VASP made r²SCAN+rVV10 single points on the same structures for 1099 steps of smaller fragments without spin. Its barriers differed from our DFT code's by a mean 0.004 eV (0.6% of their mean size), and by at most 0.03."], "outcome": "The top is a saddle that was converged on DFT's forces, with a negative curvature along its mode. DFT relaxations from its two sides gave the structures before and after it. Those could stop at 0.05 eV/Å, so either may be a shelf and no true minimum.", "top_above_the_reactants_eV": {"rev-vdW-DF2": 0.35, "r²SCAN+rVV10": 0.38, "optB88-vdW": 0.36, "RPBE": 0.31, "range": "0.07 eV, 20% of their mean size (0.03 eV without RPBE)"}, "reaction_energy_eV": {"rev-vdW-DF2": -0.48, "r²SCAN+rVV10": -0.59, "optB88-vdW": -0.43, "RPBE": -0.44, "range": "0.16 eV, 33% of their mean size (0.16 eV without RPBE)", "signs": "agree"}, "rates": {"about": "By transition-state theory, at kT/h over the highest in free energy of the top and the two sides, with no tunnelling, diffusion or count of equivalent paths. Where two fragments meet, a constant is per site, and is to be multiplied by both coverages. The adsorbate's atoms vibrate harmonically on a rigid slab, with imaginary modes and those under 50 cm⁻¹ raised to that, which understates the entropy of what is loosely bound.", "°C": [200, 300, 400], "forward": {"rev-vdW-DF2_zero_point_change_to_the_top_eV": -0.13, "rev-vdW-DF2_prefactor_over_the_top_at_300_°C_per_s": "3.1e+13", "log10_rate_constant_per_s": {"rev-vdW-DF2": [11.0, 11.5, 11.9], "r²SCAN+rVV10": [10.8, 11.3, 11.7], "optB88-vdW": [10.9, 11.5, 11.8], "RPBE": [11.4, 11.9, 12.2], "range": [0.6, 0.6, 0.5], "range_without_RPBE": [0.2, 0.2, 0.2]}}, "backward": {"rev-vdW-DF2_zero_point_change_to_the_top_eV": 0.0, "rev-vdW-DF2_prefactor_over_the_top_at_300_°C_per_s": "1.3e+13", "log10_rate_constant_per_s": {"rev-vdW-DF2": [4.3, 5.8, 7.0], "r²SCAN+rVV10": [2.9, 4.7, 6.0], "optB88-vdW": [4.7, 6.2, 7.3], "RPBE": [5.1, 6.5, 7.6], "range": [2.2, 1.8, 1.6], "range_without_RPBE": [1.8, 1.5, 1.3]}}}, "in_rev-vdW-DF2": {"apart": {"CH3CHCH*": "C to 1 Al and 2 Co; C to 1 Co", "CH3CHC*": "C to 2 Al and 2 Co; C to 1 Co", "H*": "H to 2 Co"}, "along_the_path": {"before": {"eV_against_the_top_on_the_structures_mesh": -0.08, "parting_C1–H2_Å": 1.23, "bonded": "C to 1 Al and 2 Co; H to 1 Co"}, "top": {"eV_against_the_top_on_the_structures_mesh": 0.0, "parting_C1–H2_Å": 1.56, "bonded": "C to 1 Al and 2 Co; H to 1 Co"}, "after": {"eV_against_the_top_on_the_structures_mesh": -0.53, "parting_C1–H2_Å": 2.87, "bonded": "C to 1 Al and 2 Co; H to 2 Co"}}, "at_the_top": {"bonds_to_the_slab_Å": {"C1–Co(s)": [1.92, 1.95], "C1–Al(s)": [2.12], "H2–Co(s)": [1.51]}, "own_bonds_Å": {"C1–C3": 1.37, "C3–H4": 1.1, "C3–C5": 1.5, "C5–H6": 1.1, "C5–H7": 1.1, "C5–H8": 1.1}, "bader_charge_e": -0.78, "bader_charges_e": {"C1": -0.76, "H2": -0.07, "C3": -0.06, "H4": 0.04, "C5": 0.02, "H6": 0.02, "H7": 0.01, "H8": 0.02}, "work_function_eV": {"clean": 5.0, "with_it": 4.43}, "d_band_centre_of_the_bonded_atoms_when_clean_eV": -0.72, "largest_move_of_a_slab_atom_Å": 0.16, "wavenumbers_cm-1": "653i 58 106 133 214 252 343 444 469 623 738 916 997 1059 1241 1345 1413 1418 1489 1944 2918 2968 3004 3022", "structure_Å": "C1 0.00 0.00 1.24; H2 0.21 1.54 1.39; C3 0.45 -0.43 2.46; H4 0.10 -1.41 2.81; C5 1.32 0.33 3.42; H6 2.20 -0.27 3.70; H7 1.66 1.28 2.99; H8 0.77 0.54 4.35; Al(s) 1.42 -1.00 0.04; Co(s) -1.10 -0.78 -0.13; Co(s) 0.42 1.35 -0.09"}}, "run_times": ["a search for a fragment's poses with the learned potential PET-MAD (72 atoms): 357 s on 16 vCPUs (Intel Xeon).", "a search for a step's saddles with the learned potential PET-MAD (72 atoms): 908 s on 16 vCPUs (AMD EPYC).", "rev-vdW-DF2 search for a saddle and its ends in our DFT code, with the learned potential PET-MAD choosing the steps, 2 runs (72 atoms): 425 to 445 s each on 16 vCPUs (AMD EPYC, Intel Xeon).", "rev-vdW-DF2 relaxation of a slab in our DFT code (64 atoms): 17 s on 16 vCPUs (AMD EPYC).", "rev-vdW-DF2 single point on a slab in our DFT code, with a search for lower electronic states, 3 runs (64 to 72 atoms): 11 to 771 s each on 16 vCPUs (AMD EPYC, Intel Xeon).", "r²SCAN+rVV10 single point on a slab in our DFT code, with a search for lower electronic states, 2 runs (64 to 72 atoms): 62 to 65 s each on 16 vCPUs (AMD EPYC).", "optB88-vdW single point on a slab in our DFT code, with a search for lower electronic states, 2 runs (64 to 72 atoms): 23 to 34 s each on 16 vCPUs (AMD EPYC).", "RPBE single point on a slab in our DFT code, with a search for lower electronic states, 2 runs (64 to 72 atoms): 15 to 19 s each on 16 vCPUs (AMD EPYC).", "searches for saddles and their ends with a learned potential, and not DFT (72 atoms): 14 s on one shared H100.", "rev-vdW-DF2 force constants of an adsorbate by finite differences in our DFT code, 2 runs (72 atoms): 161 to 290 s each on 16 vCPUs (AMD EPYC, Intel Xeon)."]}